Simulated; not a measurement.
{"formula": "HgBr2·H2O", "space_group": "Cmc2_1", "property": "spin–orbit splittings at the band edges", "method": {"name": "r²SCAN with spin–orbit coupling", "program": "dft", "known_error": "In our tests on 11 semiconductors with no atom heavier than tellurium, r²SCAN's split-off energies were typically 5% under the measured ones (in Carrier and Wei, arXiv:cond-mat/0403409), while its gaps are usually too narrow, and its spin splittings have had only one test against measurement (Sakano et al., arXiv:1205.3005)."}, "notes": ["The bands, and so the gap, were made self-consistent with spin–orbit coupling, with no atom moved.", "Coordinates of k are in the reciprocal axes of the conventional cell.", "The remaining notes are on the crystal's structure and ground state.", "The gap in r²SCAN+rVV10 is typically 20 to 30% too narrow, by our tests."], "caution": "The crystal's structure or ground state is in some doubt; see the notes after the results.", "values": {"r²SCAN_gap_without_the_coupling_eV": 2.46, "r²SCAN_gap_with_the_coupling_eV": 2.39, "valence_top_at": "zone-boundary point k = (1, 0, 0)", "conduction_bottom_at": "Γ", "valence_spin_splitting_meV": 0, "valence_spin_splitting_coefficient_α_eV_Å": "under 0.05", "conduction_spin_splitting_meV": 0, "conduction_spin_splitting_coefficient_α_eV_Å": 0.07}, "structure": {"cell": {"a": 8.363, "b": 8.306, "c": 7.951}, "sites": [["Hg", "4a", 0, 0.2144, 0], ["O", "4a", 0, 0.0256, 0.2836], ["H", "8b", 0.0914, 0.0817, 0.332], ["Br", "8b", 0.2087, 0.2815, 0.5189]], "relaxed_in": "r²SCAN+rVV10", "starting_structure": "a calculated one from the Alexandria database"}, "ground_state": {"method": "r²SCAN+rVV10", "program": "dft", "energy_above_hull_meV_per_atom": 81, "magnetic_order": "none"}, "notes_on_the_results": {"notes": ["Without the coupling, the valence edge at the zone-boundary point k = (1, 0, 0) has three levels within 199 meV. With it, the second pair of levels there lies 164 meV lower than the first, and the third 436 meV lower. The closest fit to one threefold level has a split-off energy of 323 meV. That doesn't count as a value, since without the coupling another level lies only 298 meV beyond them, and may be among those pairs.", "Without the coupling, the conduction edge isn't a threefold level that lies clear of the other bands, so it gets no split-off energy.", "Spins at the valence edge: the band's two branches lie within 1 meV of each other. Near the zone-boundary point k = (1, 0, 0) they have no splitting that is linear in k, or one with a coefficient under 0.05 eV Å. The fit gives about 0.044, which is too small to be resolved here.", "Spins at the conduction edge: the band's two branches lie within 1 meV of each other. Near Γ they part by 2αk, with a linear coefficient α of 0.07 eV Å along [1 0 0], under 0.05 along [0 1 0], and next to nothing at right angles to both. The spins mix Rashba's pattern with Dresselhaus's. Their component along any one axis makes up at most 90% of their squared length, with each direction of k weighted by its splitting squared. Rashba's pattern makes up 80% of the spins' squared length, with the same weights.", "The remaining notes are on the crystal's structure and ground state.", "The crystal's relaxation moved far from the starting structure."]}, "run_times": {"this_property": ["r²SCAN single point, 2 runs (12 atoms): 16 s (32 k-points) and 34 s (150 k-points) on 4 vCPUs (Intel Xeon).", "r²SCAN single point with band energies, 2 runs (12 atoms, 32 k-points): 16 s (bands at 8 k-points) and 35 s (bands at 59 k-points) on 4 vCPUs (Intel Xeon).", "r²SCAN+SOC single point with band energies (12 atoms, 32 k-points, with a search for the band edges over many further k-points): 28 s on 16 vCPUs (Intel Xeon).", "Together these used 14 vCPU-minutes."]}}